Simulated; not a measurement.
{"formula": "SrAu2Ge2", "space_group": "I4/mmm", "property": "electric field gradients and quadrupole couplings", "method": {"name": "r²SCAN", "program": "dft", "known_error": "These runs use's own PAW data, which differ from the ground state's."}, "notes": ["The gradients are for atoms at rest. Vzz is the tensor's principal value of largest size. A coupling is the size of eQVzz/h, for the isotope's tabulated quadrupole moment Q (Stone, IAEA, INDC(NDS)-0833, 2021).", "Spin–orbit coupling is left out, which can move the gradients at and beside Au. In our tests it moved some heavy elements' by next to nothing, and Bi's in Bi₂Se₃ by over half."], "caution": "Some of these results are doubtful; see the notes after them.", "structure": {"cell": {"a": 4.549, "c": 10.364}, "sites": [["Sr", "2a", 0, 0, 0], ["Au", "4d", 0, 0.5, 0.25], ["Ge", "4e", 0, 0, 0.3789]], "relaxed_in": "r²SCAN", "starting_structure": "a measured one from the Crystallography Open Database"}, "values": {"sites": {"Sr": {"Vzz_1e21_V_per_m2": -0.59, "asymmetry": 0.0, "isotope": "87Sr", "quadrupole_coupling_size_MHz": 4.33, "highest_NQR_line_MHz": 0.722}, "Au": {"Vzz_1e21_V_per_m2": -3.35, "asymmetry": 0.0, "Vzz_axis": "along c", "isotope": "197Au", "quadrupole_coupling_size_MHz": 44.3, "highest_NQR_line_MHz": 22.1}, "Ge": {"Vzz_1e21_V_per_m2": 3.63, "asymmetry": 0.0, "isotope": "73Ge", "quadrupole_coupling_size_MHz": 17.2, "highest_NQR_line_MHz": 2.87}}}, "ground_state": {"method": "r²SCAN", "program": "dft", "energy_above_hull_meV_per_atom": 0, "magnetic_order": "none"}, "notes_on_the_results": {"notes": ["By Löwdin's projections in the DFT code, Au's d orbitals hold 9.62 electrons, and dxy + dx²−y² − (dxz + dyz)/2 − dz² is +0.01, with z along the axis of Vzz. These counts move charge from anions to cations, so they compare only between sites with like neighbours, and to about 0.03 electron. A positive imbalance makes Vzz more positive, but uneven p orbitals, which aren't counted, often outweigh it.", "The gradient at Au is less sure than the known error says. Those of linear gold(I) were 11 to 38% too small, and those of square-planar gold(III) up to 1.9 mm/s off, most of all where the measured one is near zero.", "At Sr and Ge, a coarser mesh of k-points may change the gradient by up to a quarter, or by 0.04 × 10²¹ V/m² where it is small."]}, "run_times": {"this_property": ["r²SCAN single point with electric field gradients (5 atoms, 3,888 k-points): 62 s on 4 vCPUs (Intel Xeon).", "r²SCAN single point with electric field gradients on a coarser k-mesh as a check (5 atoms, 1,728 k-points): 32 s on 4 vCPUs (Intel Xeon).", "r²SCAN single point (5 atoms, 864 k-points): 12 s on 4 vCPUs (AMD EPYC).", "Together these used 7.1 vCPU-minutes."]}}